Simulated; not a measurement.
{"series": "NH₃ splitting across P–O in amorphous films", "what_changes": "the film", "about": "These values are gathered from the members' own records, and the series may have further members that aren't given here. A pair of members is compared in the methods that have both. The methods disagree on it if two put it in opposite orders, each by more than any stated margin, and it's otherwise too close to tell if one is within that margin. Signs are counted likewise. A percentage is null where the mean size is within the margin. Agreement between methods doesn't show that they're right.", "quantities": [{"quantity": "the lowest top over the free gas, in eV", "methods_and_checks": ["Plane-wave PAW DFT in VASP 6.6.1, at Γ, in periodic amorphous cells with no surface, which a learned potential quenched or annealed and DFT relaxed. The learned potential PET-MAD searched the bonds, and r²SCAN+rVV10 repeated a few. The other methods are single points at its structures. A molecule H–Y splits across a bond M–X, to give M–Y and X–H. It reacts, with no second one to help it, and energies have no zero-point term. A top is a path's highest saddle, and its barrier counts from the lowest minimum found before it, inside the film. A lowest value is among the few bonds that DFT repeated, and a typical one is a mean over about three near the potential's median. Energies over the free gas include the strain of making room in a cell of fixed volume, which a surface would spare, and which can outweigh the bonds' own energies in a dense film or for a large molecule. At a metal, Y usually ends among several cations, of which M is only one and needn't be the nearest, so a film's different bonds can give much the same products. In a silicate X may have no second Si, so that the reaction there cuts no bridge between two Si. These reactions missed our thin check against measurements: the lowest energies of reaction were about 1.1 eV (530%) too low, the measured ones lay between our lowest and typical ones, and one of three orders was wrong. In small molecules all four functionals put such tops about 0.2 eV (15%) under CCSD(T)'s, so their agreement doesn't bound the error. A typical value is also unsure by about 0.2 eV (11 to 27%), from the choice of bonds. In films with a metal, a harder search moved values by up to 0.4 eV (about half their size), and a large molecule's typical ones by far more."], "members": [{"member": "borophosphosilicate glass with three B and two P to 14 Si", "r²SCAN+rVV10": 0.96, "r²SCAN": 1.21, "rev-vdW-DF2": 0.79, "PBE0-D3(BJ)": 1.04}, {"member": "phosphosilicate glass with one P to eight Si", "note": "The path's stretches weren't all joined by saddles' own descents, so it may have a further hump.", "r²SCAN+rVV10": 1.0, "r²SCAN": 1.28, "rev-vdW-DF2": 0.92, "PBE0-D3(BJ)": 1.11}], "agreement": {"margin": 0.1, "all methods": {"on_each_member's_sign": {"agree": 2, "disagree": 0}, "on_each_pair's_order": {"agree": 0, "disagree": 0, "too_close_to_tell": 1}}, "r²SCAN against r²SCAN+rVV10": {"on_each_member's_sign": {"agree": 2, "disagree": 0}, "on_each_pair's_order": {"agree": 0, "disagree": 0, "too_close_to_tell": 1}, "mean_difference": 0.265, "mean_absolute_difference_as_percent_of_the_mean_size": 27.0, "mean_absolute_difference_in_changes_between_members_as_percent_of_their_mean_size": null}, "rev-vdW-DF2 against r²SCAN+rVV10": {"on_each_member's_sign": {"agree": 2, "disagree": 0}, "on_each_pair's_order": {"agree": 0, "disagree": 0, "too_close_to_tell": 1}, "mean_difference": -0.125, "mean_absolute_difference_as_percent_of_the_mean_size": 12.8, "mean_absolute_difference_in_changes_between_members_as_percent_of_their_mean_size": null}, "PBE0-D3(BJ) against r²SCAN+rVV10": {"on_each_member's_sign": {"agree": 2, "disagree": 0}, "on_each_pair's_order": {"agree": 0, "disagree": 0, "too_close_to_tell": 1}, "mean_difference": 0.095, "mean_absolute_difference_as_percent_of_the_mean_size": 9.7, "mean_absolute_difference_in_changes_between_members_as_percent_of_their_mean_size": null}}}, {"quantity": "the barrier at the bond with the lowest top, in eV", "methods_and_checks": ["Plane-wave PAW DFT in VASP 6.6.1, at Γ, in periodic amorphous cells with no surface, which a learned potential quenched or annealed and DFT relaxed. The learned potential PET-MAD searched the bonds, and r²SCAN+rVV10 repeated a few. The other methods are single points at its structures. A molecule H–Y splits across a bond M–X, to give M–Y and X–H. It reacts, with no second one to help it, and energies have no zero-point term. A top is a path's highest saddle, and its barrier counts from the lowest minimum found before it, inside the film. A lowest value is among the few bonds that DFT repeated, and a typical one is a mean over about three near the potential's median. Energies over the free gas include the strain of making room in a cell of fixed volume, which a surface would spare, and which can outweigh the bonds' own energies in a dense film or for a large molecule. At a metal, Y usually ends among several cations, of which M is only one and needn't be the nearest, so a film's different bonds can give much the same products. In a silicate X may have no second Si, so that the reaction there cuts no bridge between two Si. These reactions missed our thin check against measurements: the lowest energies of reaction were about 1.1 eV (530%) too low, the measured ones lay between our lowest and typical ones, and one of three orders was wrong. In small molecules all four functionals put such tops about 0.2 eV (15%) under CCSD(T)'s, so their agreement doesn't bound the error. A typical value is also unsure by about 0.2 eV (11 to 27%), from the choice of bonds. In films with a metal, a harder search moved values by up to 0.4 eV (about half their size), and a large molecule's typical ones by far more."], "members": [{"member": "borophosphosilicate glass with three B and two P to 14 Si", "r²SCAN+rVV10": 1.94, "r²SCAN": 1.95, "rev-vdW-DF2": 1.72, "PBE0-D3(BJ)": 2.01}, {"member": "phosphosilicate glass with one P to eight Si", "note": "The path's stretches weren't all joined by saddles' own descents, so it may have a further hump.", "r²SCAN+rVV10": 1.39, "r²SCAN": 1.41, "rev-vdW-DF2": 1.17, "PBE0-D3(BJ)": 1.42}], "agreement": {"margin": 0.1, "all methods": {"on_each_member's_sign": {"agree": 2, "disagree": 0}, "on_each_pair's_order": {"agree": 1, "disagree": 0}}, "r²SCAN against r²SCAN+rVV10": {"on_each_member's_sign": {"agree": 2, "disagree": 0}, "on_each_pair's_order": {"agree": 1, "disagree": 0}, "mean_difference": 0.015, "mean_absolute_difference_as_percent_of_the_mean_size": 0.9, "mean_absolute_difference_in_changes_between_members_as_percent_of_their_mean_size": 1.8}, "rev-vdW-DF2 against r²SCAN+rVV10": {"on_each_member's_sign": {"agree": 2, "disagree": 0}, "on_each_pair's_order": {"agree": 1, "disagree": 0}, "mean_difference": -0.22, "mean_absolute_difference_as_percent_of_the_mean_size": 13.2, "mean_absolute_difference_in_changes_between_members_as_percent_of_their_mean_size": 0.0}, "PBE0-D3(BJ) against r²SCAN+rVV10": {"on_each_member's_sign": {"agree": 2, "disagree": 0}, "on_each_pair's_order": {"agree": 1, "disagree": 0}, "mean_difference": 0.05, "mean_absolute_difference_as_percent_of_the_mean_size": 3.0, "mean_absolute_difference_in_changes_between_members_as_percent_of_their_mean_size": 7.3}}}, {"quantity": "the lowest energy of reaction, in eV", "methods_and_checks": ["Plane-wave PAW DFT in VASP 6.6.1, at Γ, in periodic amorphous cells with no surface, which a learned potential quenched or annealed and DFT relaxed. The learned potential PET-MAD searched the bonds, and r²SCAN+rVV10 repeated a few. The other methods are single points at its structures. A molecule H–Y splits across a bond M–X, to give M–Y and X–H. It reacts, with no second one to help it, and energies have no zero-point term. A top is a path's highest saddle, and its barrier counts from the lowest minimum found before it, inside the film. A lowest value is among the few bonds that DFT repeated, and a typical one is a mean over about three near the potential's median. Energies over the free gas include the strain of making room in a cell of fixed volume, which a surface would spare, and which can outweigh the bonds' own energies in a dense film or for a large molecule. At a metal, Y usually ends among several cations, of which M is only one and needn't be the nearest, so a film's different bonds can give much the same products. In a silicate X may have no second Si, so that the reaction there cuts no bridge between two Si. These reactions missed our thin check against measurements: the lowest energies of reaction were about 1.1 eV (530%) too low, the measured ones lay between our lowest and typical ones, and one of three orders was wrong. In small molecules all four functionals put such tops about 0.2 eV (15%) under CCSD(T)'s, so their agreement doesn't bound the error. A typical value is also unsure by about 0.2 eV (11 to 27%), from the choice of bonds. In films with a metal, a harder search moved values by up to 0.4 eV (about half their size), and a large molecule's typical ones by far more."], "members": [{"member": "borophosphosilicate glass with three B and two P to 14 Si", "r²SCAN+rVV10": -0.69, "r²SCAN": -0.45, "rev-vdW-DF2": -0.57, "PBE0-D3(BJ)": -0.66}, {"member": "phosphosilicate glass with one P to eight Si", "r²SCAN+rVV10": -0.55, "r²SCAN": -0.31, "rev-vdW-DF2": -0.4, "PBE0-D3(BJ)": -0.56}], "agreement": {"margin": 0.1, "all methods": {"on_each_member's_sign": {"agree": 2, "disagree": 0}, "on_each_pair's_order": {"agree": 0, "disagree": 0, "too_close_to_tell": 1}}, "r²SCAN against r²SCAN+rVV10": {"on_each_member's_sign": {"agree": 2, "disagree": 0}, "on_each_pair's_order": {"agree": 1, "disagree": 0}, "mean_difference": 0.24, "mean_absolute_difference_as_percent_of_the_mean_size": 38.7, "mean_absolute_difference_in_changes_between_members_as_percent_of_their_mean_size": 0.0}, "rev-vdW-DF2 against r²SCAN+rVV10": {"on_each_member's_sign": {"agree": 2, "disagree": 0}, "on_each_pair's_order": {"agree": 1, "disagree": 0}, "mean_difference": 0.135, "mean_absolute_difference_as_percent_of_the_mean_size": 21.8, "mean_absolute_difference_in_changes_between_members_as_percent_of_their_mean_size": 21.4}, "PBE0-D3(BJ) against r²SCAN+rVV10": {"on_each_member's_sign": {"agree": 2, "disagree": 0}, "on_each_pair's_order": {"agree": 0, "disagree": 0, "too_close_to_tell": 1}, "mean_difference": 0.01, "mean_absolute_difference_as_percent_of_the_mean_size": 3.2, "mean_absolute_difference_in_changes_between_members_as_percent_of_their_mean_size": 28.6}}}, {"quantity": "a typical top over the free gas, in eV", "methods_and_checks": ["Plane-wave PAW DFT in VASP 6.6.1, at Γ, in periodic amorphous cells with no surface, which a learned potential quenched or annealed and DFT relaxed. The learned potential PET-MAD searched the bonds, and r²SCAN+rVV10 repeated a few. The other methods are single points at its structures. A molecule H–Y splits across a bond M–X, to give M–Y and X–H. It reacts, with no second one to help it, and energies have no zero-point term. A top is a path's highest saddle, and its barrier counts from the lowest minimum found before it, inside the film. A lowest value is among the few bonds that DFT repeated, and a typical one is a mean over about three near the potential's median. Energies over the free gas include the strain of making room in a cell of fixed volume, which a surface would spare, and which can outweigh the bonds' own energies in a dense film or for a large molecule. At a metal, Y usually ends among several cations, of which M is only one and needn't be the nearest, so a film's different bonds can give much the same products. In a silicate X may have no second Si, so that the reaction there cuts no bridge between two Si. These reactions missed our thin check against measurements: the lowest energies of reaction were about 1.1 eV (530%) too low, the measured ones lay between our lowest and typical ones, and one of three orders was wrong. In small molecules all four functionals put such tops about 0.2 eV (15%) under CCSD(T)'s, so their agreement doesn't bound the error. A typical value is also unsure by about 0.2 eV (11 to 27%), from the choice of bonds. In films with a metal, a harder search moved values by up to 0.4 eV (about half their size), and a large molecule's typical ones by far more."], "members": [{"member": "borophosphosilicate glass with three B and two P to 14 Si", "note": "It's over 3 bonds. A doubt at one of them: The path's stretches weren't all joined by saddles' own descents, so it may have a further hump. A doubt at one of them: The path's stretches weren't all joined by saddles' own descents, so it may have a further hump. A doubt at one of them: The path's stretches weren't all joined by saddles' own descents, so it may have a further hump.", "r²SCAN+rVV10": 1.39, "r²SCAN": 1.66, "rev-vdW-DF2": 1.34, "PBE0-D3(BJ)": 1.48}, {"member": "phosphosilicate glass with one P to eight Si", "note": "It's over 3 bonds. A doubt at one of them: The path's stretches weren't all joined by saddles' own descents, so it may have a further hump. A doubt at one of them: The path's stretches weren't all joined by saddles' own descents, so it may have a further hump. A doubt at one of them: The path's stretches weren't all joined by saddles' own descents, so it may have a further hump.", "r²SCAN+rVV10": 1.34, "r²SCAN": 1.6, "rev-vdW-DF2": 1.28, "PBE0-D3(BJ)": 1.4}], "agreement": {"margin": 0.1, "all methods": {"on_each_member's_sign": {"agree": 2, "disagree": 0}, "on_each_pair's_order": {"agree": 0, "disagree": 0, "too_close_to_tell": 1}}, "r²SCAN against r²SCAN+rVV10": {"on_each_member's_sign": {"agree": 2, "disagree": 0}, "on_each_pair's_order": {"agree": 0, "disagree": 0, "too_close_to_tell": 1}, "mean_difference": 0.265, "mean_absolute_difference_as_percent_of_the_mean_size": 19.4, "mean_absolute_difference_in_changes_between_members_as_percent_of_their_mean_size": null}, "rev-vdW-DF2 against r²SCAN+rVV10": {"on_each_member's_sign": {"agree": 2, "disagree": 0}, "on_each_pair's_order": {"agree": 0, "disagree": 0, "too_close_to_tell": 1}, "mean_difference": -0.055, "mean_absolute_difference_as_percent_of_the_mean_size": 4.0, "mean_absolute_difference_in_changes_between_members_as_percent_of_their_mean_size": null}, "PBE0-D3(BJ) against r²SCAN+rVV10": {"on_each_member's_sign": {"agree": 2, "disagree": 0}, "on_each_pair's_order": {"agree": 0, "disagree": 0, "too_close_to_tell": 1}, "mean_difference": 0.075, "mean_absolute_difference_as_percent_of_the_mean_size": 5.5, "mean_absolute_difference_in_changes_between_members_as_percent_of_their_mean_size": null}}}, {"quantity": "a typical barrier, in eV", "methods_and_checks": ["Plane-wave PAW DFT in VASP 6.6.1, at Γ, in periodic amorphous cells with no surface, which a learned potential quenched or annealed and DFT relaxed. The learned potential PET-MAD searched the bonds, and r²SCAN+rVV10 repeated a few. The other methods are single points at its structures. A molecule H–Y splits across a bond M–X, to give M–Y and X–H. It reacts, with no second one to help it, and energies have no zero-point term. A top is a path's highest saddle, and its barrier counts from the lowest minimum found before it, inside the film. A lowest value is among the few bonds that DFT repeated, and a typical one is a mean over about three near the potential's median. Energies over the free gas include the strain of making room in a cell of fixed volume, which a surface would spare, and which can outweigh the bonds' own energies in a dense film or for a large molecule. At a metal, Y usually ends among several cations, of which M is only one and needn't be the nearest, so a film's different bonds can give much the same products. In a silicate X may have no second Si, so that the reaction there cuts no bridge between two Si. These reactions missed our thin check against measurements: the lowest energies of reaction were about 1.1 eV (530%) too low, the measured ones lay between our lowest and typical ones, and one of three orders was wrong. In small molecules all four functionals put such tops about 0.2 eV (15%) under CCSD(T)'s, so their agreement doesn't bound the error. A typical value is also unsure by about 0.2 eV (11 to 27%), from the choice of bonds. In films with a metal, a harder search moved values by up to 0.4 eV (about half their size), and a large molecule's typical ones by far more."], "members": [{"member": "borophosphosilicate glass with three B and two P to 14 Si", "note": "It's over 3 bonds. A doubt at one of them: The path's stretches weren't all joined by saddles' own descents, so it may have a further hump. A doubt at one of them: The path's stretches weren't all joined by saddles' own descents, so it may have a further hump. A doubt at one of them: The path's stretches weren't all joined by saddles' own descents, so it may have a further hump.", "r²SCAN+rVV10": 1.96, "r²SCAN": 1.98, "rev-vdW-DF2": 1.82, "PBE0-D3(BJ)": 2.06}, {"member": "phosphosilicate glass with one P to eight Si", "note": "It's over 3 bonds. A doubt at one of them: The path's stretches weren't all joined by saddles' own descents, so it may have a further hump. A doubt at one of them: The path's stretches weren't all joined by saddles' own descents, so it may have a further hump. A doubt at one of them: The path's stretches weren't all joined by saddles' own descents, so it may have a further hump.", "r²SCAN+rVV10": 1.78, "r²SCAN": 1.79, "rev-vdW-DF2": 1.63, "PBE0-D3(BJ)": 1.8}], "agreement": {"margin": 0.1, "all methods": {"on_each_member's_sign": {"agree": 2, "disagree": 0}, "on_each_pair's_order": {"agree": 1, "disagree": 0}}, "r²SCAN against r²SCAN+rVV10": {"on_each_member's_sign": {"agree": 2, "disagree": 0}, "on_each_pair's_order": {"agree": 1, "disagree": 0}, "mean_difference": 0.015, "mean_absolute_difference_as_percent_of_the_mean_size": 0.8, "mean_absolute_difference_in_changes_between_members_as_percent_of_their_mean_size": 5.6}, "rev-vdW-DF2 against r²SCAN+rVV10": {"on_each_member's_sign": {"agree": 2, "disagree": 0}, "on_each_pair's_order": {"agree": 1, "disagree": 0}, "mean_difference": -0.145, "mean_absolute_difference_as_percent_of_the_mean_size": 7.8, "mean_absolute_difference_in_changes_between_members_as_percent_of_their_mean_size": 5.6}, "PBE0-D3(BJ) against r²SCAN+rVV10": {"on_each_member's_sign": {"agree": 2, "disagree": 0}, "on_each_pair's_order": {"agree": 1, "disagree": 0}, "mean_difference": 0.06, "mean_absolute_difference_as_percent_of_the_mean_size": 3.2, "mean_absolute_difference_in_changes_between_members_as_percent_of_their_mean_size": 44.4}}}, {"quantity": "a typical energy of reaction, in eV", "methods_and_checks": ["Plane-wave PAW DFT in VASP 6.6.1, at Γ, in periodic amorphous cells with no surface, which a learned potential quenched or annealed and DFT relaxed. The learned potential PET-MAD searched the bonds, and r²SCAN+rVV10 repeated a few. The other methods are single points at its structures. A molecule H–Y splits across a bond M–X, to give M–Y and X–H. It reacts, with no second one to help it, and energies have no zero-point term. A top is a path's highest saddle, and its barrier counts from the lowest minimum found before it, inside the film. A lowest value is among the few bonds that DFT repeated, and a typical one is a mean over about three near the potential's median. Energies over the free gas include the strain of making room in a cell of fixed volume, which a surface would spare, and which can outweigh the bonds' own energies in a dense film or for a large molecule. At a metal, Y usually ends among several cations, of which M is only one and needn't be the nearest, so a film's different bonds can give much the same products. In a silicate X may have no second Si, so that the reaction there cuts no bridge between two Si. These reactions missed our thin check against measurements: the lowest energies of reaction were about 1.1 eV (530%) too low, the measured ones lay between our lowest and typical ones, and one of three orders was wrong. In small molecules all four functionals put such tops about 0.2 eV (15%) under CCSD(T)'s, so their agreement doesn't bound the error. A typical value is also unsure by about 0.2 eV (11 to 27%), from the choice of bonds. In films with a metal, a harder search moved values by up to 0.4 eV (about half their size), and a large molecule's typical ones by far more."], "members": [{"member": "borophosphosilicate glass with three B and two P to 14 Si", "note": "It's over 3 bonds.", "r²SCAN+rVV10": -0.06, "r²SCAN": 0.19, "rev-vdW-DF2": -0.03, "PBE0-D3(BJ)": -0.03}, {"member": "phosphosilicate glass with one P to eight Si", "note": "It's over 3 bonds.", "r²SCAN+rVV10": 0.11, "r²SCAN": 0.38, "rev-vdW-DF2": 0.18, "PBE0-D3(BJ)": 0.17}], "agreement": {"margin": 0.1, "all methods": {"on_each_member's_sign": {"agree": 1, "disagree": 0, "too_close_to_tell": 1}, "on_each_pair's_order": {"agree": 1, "disagree": 0}}, "r²SCAN against r²SCAN+rVV10": {"on_each_member's_sign": {"agree": 1, "disagree": 0, "too_close_to_tell": 1}, "on_each_pair's_order": {"agree": 1, "disagree": 0}, "mean_difference": 0.26, "mean_absolute_difference_as_percent_of_the_mean_size": null, "mean_absolute_difference_in_changes_between_members_as_percent_of_their_mean_size": 11.8}, "rev-vdW-DF2 against r²SCAN+rVV10": {"on_each_member's_sign": {"agree": 1, "disagree": 0, "too_close_to_tell": 1}, "on_each_pair's_order": {"agree": 1, "disagree": 0}, "mean_difference": 0.05, "mean_absolute_difference_as_percent_of_the_mean_size": null, "mean_absolute_difference_in_changes_between_members_as_percent_of_their_mean_size": 23.5}, "PBE0-D3(BJ) against r²SCAN+rVV10": {"on_each_member's_sign": {"agree": 1, "disagree": 0, "too_close_to_tell": 1}, "on_each_pair's_order": {"agree": 1, "disagree": 0}, "mean_difference": 0.045, "mean_absolute_difference_as_percent_of_the_mean_size": null, "mean_absolute_difference_in_changes_between_members_as_percent_of_their_mean_size": 17.6}}}]}